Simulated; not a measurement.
{"formula": "C10H10Br4MnN2", "space_group": "C2/c", "property": "electric field gradients and quadrupole couplings", "method": {"name": "r²SCAN+rVV10", "program": "dft", "known_error": "In our tests on 74 crystals, none a known magnet or with a U, 83 quadrupole couplings lay typically 10% from the measured ones, but small ones can be far off, and in four salts with nearly degenerate d orbitals Fe's Mössbauer splittings were mostly 1.6 to 3 times too large."}, "notes": ["The gradients are for atoms at rest. Vzz is the tensor's principal value of largest size. A coupling is the size of eQVzz/h, for the isotope's tabulated quadrupole moment Q (Stone, IAEA, INDC(NDS)-0833, 2021). A site's number counts its element's sites in the structure's order.", "The gradients are those of the magnetic state, whose order, uneven filling of the orbitals or slight distortion can give a site a gradient or an asymmetry that the structure's symmetry forbids. Where it makes a site's atoms differ, the largest is given. An NQR line leaves out the hyperfine field of that order, which would split it.", "Our tests had no ²H, and no ¹⁴N in a molecule. Where water or a CH₃, NH₃ or NH₄ group turns, a measured coupling is an average, and can be far smaller.", "The remaining notes are on the crystal's structure and ground state.", "Without a U, the gap in r²SCAN+rVV10 of a compound with moments on an open d shell can be several times too narrow.", "r²SCAN+rVV10 can choose the wrong magnetic order, or give one to a crystal that really has none."], "caution": "The crystal's structure or ground state is in some doubt; see the notes after the results.", "values": {"sites": {"N": {"Vzz_1e21_V_per_m2": 1.61, "asymmetry": 0.05, "isotope": "14N", "quadrupole_coupling_size_MHz": 0.794, "highest_NQR_line_MHz": 0.605}, "H1": {"Vzz_1e21_V_per_m2": 2.75, "asymmetry": 0.08, "isotope": "2H", "quadrupole_coupling_size_MHz": 0.19, "highest_NQR_line_MHz": 0.146}, "H2": {"Vzz_1e21_V_per_m2": 2.74, "asymmetry": 0.06, "isotope": "2H", "quadrupole_coupling_size_MHz": 0.19, "highest_NQR_line_MHz": 0.145}, "H3": {"Vzz_1e21_V_per_m2": 2.75, "asymmetry": 0.06, "isotope": "2H", "quadrupole_coupling_size_MHz": 0.19, "highest_NQR_line_MHz": 0.145}, "H4": {"Vzz_1e21_V_per_m2": 2.83, "asymmetry": 0.11, "isotope": "2H", "quadrupole_coupling_size_MHz": 0.196, "highest_NQR_line_MHz": 0.152}, "H5": {"Vzz_1e21_V_per_m2": 2.7, "asymmetry": 0.06, "isotope": "2H", "quadrupole_coupling_size_MHz": 0.187, "highest_NQR_line_MHz": 0.143}, "Mn": {"Vzz_1e21_V_per_m2": 1.0, "asymmetry": 0.35, "isotope": "55Mn", "quadrupole_coupling_size_MHz": 7.96, "highest_NQR_line_MHz": 2.33}, "C1": {"Vzz_1e21_V_per_m2": 3.53, "asymmetry": 0.3}, "C2": {"Vzz_1e21_V_per_m2": 3.61, "asymmetry": 0.33}, "C3": {"Vzz_1e21_V_per_m2": 3.07, "asymmetry": 0.22}, "C4": {"Vzz_1e21_V_per_m2": -3.69, "asymmetry": 0.79}, "C5": {"Vzz_1e21_V_per_m2": -3.49, "asymmetry": 0.72}, "Br1": {"Vzz_1e21_V_per_m2": -9.23, "asymmetry": 0.72, "Vzz_axis": "towards a neighbouring H", "isotope": "79Br", "quadrupole_coupling_size_MHz": 68.9, "highest_NQR_line_MHz": 37.3}, "Br2": {"Vzz_1e21_V_per_m2": 10.9, "asymmetry": 0.22, "Vzz_axis": "towards a neighbouring Mn", "isotope": "79Br", "quadrupole_coupling_size_MHz": 81.2, "highest_NQR_line_MHz": 40.9}}}, "structure": {"cell": {"a": 15.831, "b": 13.103, "c": 7.006, "beta": 114.24}, "sites": [["N", "8f", 0.2242, 0.0831, 0.1352], ["H", "8f", 0.0481, 0.2415, 0.905], ["H", "8f", 0.0738, 0.0832, 0.3197], ["H", "8f", 0.2096, 0.2367, 0.1784], ["H", "8f", 0.2089, 0.4147, 0.7512], ["H", "8f", 0.2348, 0.0717, 0.5927], ["Mn", "4e", 0, 0.417, 0.25], ["C", "8f", 0.0472, 0.0798, 0.8332], ["C", "8f", 0.0861, 0.1705, 0.9368], ["C", "8f", 0.1, 0.0098, 0.3909], ["C", "8f", 0.1754, 0.17, 0.0894], ["C", "8f", 0.1892, 0.0061, 0.5421], ["Br", "8f", 0.1036, 0.4363, 0.0236], ["Br", "8f", 0.114, 0.2777, 0.4915]], "relaxed_in": "r²SCAN+rVV10", "starting_structure": "a measured one from the Crystallography Open Database"}, "ground_state": {"method": "r²SCAN+rVV10", "program": "dft", "energy_above_hull_meV_per_atom": 178, "magnetic_order": "antiferromagnetic", "kind_of_order_is_decided_in_this_method": false}, "notes_on_the_results": {"notes": ["By Löwdin's projections, Br1's p orbital along the axis of Vzz holds 1.92 electrons, and the two across it 1.87 each on average; Br2's p orbital along the axis of Vzz holds 1.84 electrons, and the two across it 1.92 each on average. These counts move charge from anions to cations, so they compare only between sites with like neighbours, and to about 0.03 electron. In our tests an imbalance of under 0.2 electron followed the gradient poorly.", "The remaining notes are on the crystal's structure and ground state.", "The magnetic order is undecided, since the lowest states are too close to rank with confidence.", "The gap depends on the order: in r²SCAN+rVV10 and on the same k-points, another state, with a net moment of 5.0 μB per formula unit, has a gap that is 0.08 eV narrower."]}, "run_times": {"this_property": ["r²SCAN+rVV10 single point with electric field gradients (54 atoms, 75 k-points, spin-polarised): 1.8 min on 16 vCPUs (AMD EPYC).", "r²SCAN+rVV10 single point (54 atoms, 75 k-points, spin-polarised): 2.2 min on 16 vCPUs (AMD EPYC).", "Together these used 65 vCPU-minutes."]}}